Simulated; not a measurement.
{"formula": "CuGaTe4Cl4", "space_group": "P2_1/c", "property": "refractive index and optical absorption", "method": {"name": "r²SCAN+rVV10 by independent particles, moved to HSE06's gap, without excitons, local fields, phonons or spin–orbit coupling", "program": "dft", "known_error": "In our tests on 54 crystals with direct gaps over 1.2 eV, it missed the refractive index measured below the gap by 3% on average, while Abbe numbers were about a quarter too high, and absorption near the edge was often only half the measured."}, "notes": ["Local fields would lower the index and the absorption most for light polarised perpendicular to its chains. If p, d or f levels of Te form a band edge, spin–orbit coupling mixes them, which can brighten a weak or forbidden transition, though not one that parity forbids, and can shrink the spread between polarisations.", "The onsets share the error of HSE06's gap. In our tests on 80 compounds of Cu or Ag, HSE06 missed the measured gap by 0.35 eV on average, and was usually too narrow.", "Coordinates of k are in the reciprocal axes of the conventional cell.", "The remaining notes are on the crystal's structure and ground state.", "r²SCAN+rVV10 puts Cu's and Ag's filled d levels too high, so such a compound's gap is typically 1 to 2 eV too narrow, and can close."], "caution": "Some of these results are doubtful; see the notes after them.", "structure": {"cell": {"a": 11.056, "b": 6.839, "c": 16.653, "beta": 112.78}, "sites": [["Cu", "4e", 0.0463, 0.2302, 0.3601], ["Ga", "4e", 0.3536, 0.2403, 0.0558], ["Te", "4e", 0.0214, 0.5882, 0.3913], ["Te", "4e", 0.1788, 0.1822, 0.2657], ["Te", "4e", 0.1807, 0.58, 0.2018], ["Te", "4e", 0.2347, 0.7432, 0.3602], ["Cl", "4e", 0.1666, 0.0829, 0.4998], ["Cl", "4e", 0.2891, 0.5469, 0.5808], ["Cl", "4e", 0.4305, 0.2428, 0.9542], ["Cl", "4e", 0.4844, 0.1273, 0.6754]], "relaxed_in": "r²SCAN+rVV10", "starting_structure": "a calculated one from the Materials Cloud three-dimensional crystals database, as copied in the data set Massive Atomic Diversity"}, "values": {"refractive_index_at_long_wavelengths": 2.7, "electronic_permittivity": 7.36, "refractive_index_at_589_nm": 3.14, "refractive_index_at_589_nm_by_polarisation": {"at 7° from a": 2.56, "nearly perpendicular to the ab plane": 2.95, "along b": 3.89}, "birefringence_at_long_wavelengths": 0.722, "birefringence_at_589_nm": 1.332, "abbe_number": null, "onset_of_direct_absorption_at_1_per_μm_eV": 1.79, "onset_above_band_gap_eV": 0.35, "onset_of_direct_absorption_at_10_per_μm_eV": 1.85, "direct_absorption_at_589_nm_per_μm": 9.7, "efficiency_of_an_ideal_solar_cell_0.5_μm_thick_by_direct_absorption_percent": 20.7}, "ground_state": {"method": "r²SCAN+rVV10", "program": "dft", "energy_above_hull_meV_per_atom": 0, "magnetic_order": "none"}, "notes_on_the_results": {"notes": ["Every transition is moved up by 0.48 eV, which makes the least direct gap 1.78 eV, as in HSE06. The band gap in HSE06 is 1.43 eV, and without phonons nothing is absorbed between the two.", "The transition across r²SCAN+rVV10's least direct gap, at a point near k = (0.44, 0, −0.63), is weak: its Kane energy 2|p|²/m is 0.46 eV, as a mean over polarisations. That is summed over the 2 transitions within about 0.03 eV of the lowest. The first transition at that point whose mean Kane energy is 1 eV or more lies 0.10 eV higher. But absorption is strong just above that gap, so the transition across the least direct gap doesn't describe the edge.", "Some polarisation reaches 1 per μm at 1.78 eV, and at 1.90 eV all of them do, a spread of 0.12 eV. The first polarisation lies along b and the last at 37° from a, 90° apart.", "Up to 9 eV, the mean ε₂, smoothed by 0.1 eV, has 5 peaks, of which the lowest in energy and the most prominent are 6.6 at 2.2 eV, 5.8 at 3.1 eV, 6.2 at 4.4 eV and 5.0 at 6.2 eV.", "Light of 589 nm lies above the direct gap, so the index there is the real part of a complex one, which we haven't tested and which can change fast with the wavelength. The mean index doesn't rise from 656 nm to 486, where it is 3.64 and 2.90, so it has no Abbe number.", "The mean indices, the absorption, its onsets and the efficiency are from n and k averaged over the three principal polarisations, whose permittivities are the eigenvalues of the complex tensor. The electronic permittivity is the mean of those eigenvalues in the static limit, and so needn't be the mean index squared. At 589 nm the three polarisations have indices of 2.56, 2.95 and 3.89, and coefficients 4πk/λ of 2.4, 0.84 and 26 per μm. The onsets that are given for single polarisations are for linear ones, which needn't be these. Where the polarisations differ much, a real film or powder can be far from their mean, depending on its grains' size and orientation.", "Sunlight (AM1.5G) offers 31.6 mA/cm² above the band gap of 1.43 eV, of which a film 500 nm thick on a mirror, with no reflection at its front, absorbs 20.0 by direct transitions. With only the radiative loss of a perfect absorber with that gap, a film's efficiency would be 20.7%. With so indirect a gap a real film also absorbs with a phonon's help, as silicon does, and could be far more efficient.", "Spin–orbit coupling, which is left out, narrows the least direct gap by 0.14 eV, and may move the onsets by as much."]}, "run_times": {"this_property": ["HSE06 single point with band energies (40 atoms, 4 k-points, bands at 8 k-points): 97 s on 32 vCPUs (Intel Xeon).", "r²SCAN+rVV10 single point with independent-particle optics (40 atoms, 18 k-points, 452 bands, k·p interpolation between the k-points): 2.1 min on 16 vCPUs (Intel Xeon).", "r²SCAN+rVV10 single point with independent-particle optics (40 atoms, 18 k-points, 1 k-point for the optics, 62 empty bands): 70 s on 16 vCPUs (Intel Xeon).", "Together these used 1.7 vCPU-hours."]}}